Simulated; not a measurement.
{"formula": "PrOI", "space_group": "P4/nmm", "property": "dielectric response", "method": {"name": "r²SCAN perturbation theory for the field, and r²SCAN+rVV10 finite displacements for the vibrations, at 0 K", "program": "our DFT code", "known_error": "In our tests against measurements, in r²SCAN, electronic permittivities of main-group and closed-shell compounds were typically 4% too high (65 crystals), and static ones under 20 were 4% off (85, mostly measured at room temperature); in oxides with 4f in the core, three electronic ones were within 7% and four static ones under 30 were 1 to 22% off."}, "notes": ["The indices and the reflectance, at normal incidence, hold well below the gap and above the vibrations, and the polarisability is by Clausius and Mossotti's relation. A single permittivity is a mean over directions, and the single index and the reflectance follow from the mean electronic permittivity. The principal indices are listed lowest first, and the birefringence is their spread.", "Tensors have x along a and y in the plane of a and b, and a Born tensor is that of the atom at its site's listed position, with a row for each direction of the field.", "The listed frequencies are harmonic, at Γ and transverse, with each degenerate set given once. Stability away from Γ wasn't calculated.", "The values leave out spin–orbit coupling.", "The remaining notes are on the crystal's structure and ground state.", "Pr is calculated as trivalent, with its 4f electrons held in the core, so their moment and levels are left out. Its PAW file is pslibrary's, regenerated with an added f projector that was set by agreement with VASP.", "Pr's filled 4f level can really lie above the anions' bands, and narrow the gap greatly.", "The gap in r²SCAN+rVV10 is usually too narrow, unless a real 4f level lies inside it.", "With spin–orbit coupling a gap in r²SCAN+rVV10 is usually too narrow, so it needn't be nearer the real one than the gap without.", "The ground state's values with spin–orbit coupling are our DFT code's without it, plus the changes that VASP finds in r²SCAN, since our DFT code can't add it with our PAW files that hold 4f electrons in the core."], "caution": "The crystal's structure or ground state is in some doubt; see the notes after the results.", "structure": {"origin_choice": 2, "cell": {"a": 4.107, "c": 9.202}, "sites": [["Pr", "2c", 0.25, 0.25, 0.1282], ["O", "2a", 0.75, 0.25, 0], ["I", "2c", 0.25, 0.25, 0.668]], "relaxed_in": "r²SCAN+rVV10", "starting_structure": "a measured one from the Crystallography Open Database"}, "values": {"static_permittivity": 10.6, "electronic_permittivity": 4.5, "ionic_permittivity": 6.09, "refractive_index": 2.12, "principal_refractive_indices": [2.021, 2.17, 2.17], "birefringence": 0.15, "reflectance_below_the_gap": 0.129, "electronic_polarisability_Å3_per_formula_unit": 9.98, "static_permittivity_tensor": [[12.7, 0, 0], [0, 12.7, 0], [0, 0, 6.27]], "electronic_permittivity_tensor": [[4.71, 0, 0], [0, 4.71, 0], [0, 0, 4.08]], "born_charges_e": [{"site": "Pr", "mean": 3.99, "tensor": [[4.42, 0, 0], [0, 4.42, 0], [0, 0, 3.12]]}, {"site": "O", "mean": -2.76, "tensor": [[-3.01, 0, 0], [0, -3.01, 0], [0, 0, -2.24]]}, {"site": "I", "mean": -1.23, "tensor": [[-1.41, 0, 0], [0, -1.41, 0], [0, 0, -0.88]]}], "infrared_active_frequencies_cm-1": [75, 105, 345, 478], "permittivity_that_each_adds": [2.93, 0.39, 2.43, 0.34], "other_optical_frequencies_cm-1": [62, 91, 128, 189, 353, 468], "highest_polar_longitudinal_frequency_cm-1": 536}, "ground_state": {"method": "r²SCAN+rVV10", "program": "our DFT code", "energy_above_hull_meV_per_atom": 0, "magnetic_order_without_4f_moments": "none"}, "notes_on_the_results": {"notes": ["Of the 6.09 that the ions add to the mean permittivity, 2.93 comes from the vibration at 75 cm⁻¹ (kinetic energy 55% I and 42% Pr) and 2.43 from that at 345 cm⁻¹ (91% O). The polar vibrations' mean frequency, weighted by what each adds and taken over inverse squares, is 102 cm⁻¹.", "The lowest optical vibration's kinetic energy is 98% I, and the highest one's 92% O.", "The structure's symmetry forbids piezoelectricity.", "The remaining notes are on the crystal's structure and ground state.", "The ground state's band edges weren't searched for again with spin–orbit coupling, so its gap with that may be too wide."]}, "run_times": {"this_property": ["Our DFT code, r²SCAN+rVV10 finite-difference Γ-point phonons with their ground state (6 atoms, 64 k-points): 76 s on 16 vCPUs (AMD EPYC).", "Our DFT code, r²SCAN DFPT permittivity and Born charges with their ground state (6 atoms, 64 k-points, 64-point k-mesh for the field's response in a reduced basis, 384-point k-mesh for the sum of the electric susceptibility): 1.8 min on 4 vCPUs (AMD EPYC).", "Together these used 27 vCPU-minutes."]}}